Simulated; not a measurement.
{"formula": "Ag3VO4", "space_group": "C2/c", "property": "refractive index and optical absorption", "method": {"name": "r²SCAN by independent particles, moved to HSE06's gap, without excitons, local fields, phonons or spin–orbit coupling", "program": "dft", "known_error": "In our tests on 54 crystals with direct gaps over 1.2 eV, it missed the refractive index measured below the gap by 3% on average, while Abbe numbers were about a quarter too high, and absorption near the edge was often only half the measured."}, "notes": ["The onsets share the error of HSE06's gap. In our tests on 25 oxides of early transition metals to which it gave 2 to 4 eV, HSE06 missed the measured gap, mostly an edge of absorption, by 0.4 eV on average, and was usually too wide.", "Coordinates of k are in the reciprocal axes of the conventional cell.", "The remaining notes are on the crystal's structure and ground state.", "r²SCAN puts Cu's and Ag's filled d levels too high, so such a compound's gap is typically 0.8 to 1.5 eV too narrow, and can close."], "caution": "Some of these results are doubtful; see the notes after them.", "values": {"refractive_index_at_long_wavelengths": 2.35, "electronic_permittivity": 5.51, "refractive_index_at_589_nm": 2.52, "refractive_index_at_589_nm_by_polarisation": {"along a": 2.46, "along b": 2.5, "perpendicular to the ab plane": 2.6}, "birefringence_at_long_wavelengths": 0.086, "birefringence_at_589_nm": 0.137, "abbe_number": null, "onset_of_direct_absorption_at_1_per_μm_eV": 2.64, "onset_above_band_gap_eV": 0.59, "onset_of_direct_absorption_at_10_per_μm_eV": 3.24, "direct_absorption_at_589_nm_per_μm": 0, "efficiency_of_an_ideal_solar_cell_0.5_μm_thick_by_direct_absorption_percent": 7.7}, "structure": {"cell": {"a": 10.086, "b": 4.984, "c": 10.205, "beta": 115.68}, "sites": [["Ag", "4a", 0, 0, 0], ["Ag", "8f", 0.2377, 0.4527, 0.0944], ["V", "4e", 0, 0.5347, 0.25], ["O", "8f", 0.0928, 0.3318, 0.3981], ["O", "8f", 0.1209, 0.2665, 0.7132]], "relaxed_in": "r²SCAN", "starting_structure": "a measured one from the Crystallography Open Database"}, "ground_state": {"method": "r²SCAN", "program": "dft", "energy_above_hull_meV_per_atom": 0, "magnetic_order": "none"}, "notes_on_the_results": {"notes": ["Every transition is moved up by 0.97 eV, which makes the least direct gap 2.45 eV, as in HSE06. The band gap in HSE06 is 2.05 eV, and without phonons nothing is absorbed between the two.", "The transition across r²SCAN's least direct gap, at a point near k = (0, 0.3, 0), is forbidden or nearly so: its Kane energy 2|p|²/m is under 0.01 eV. No transition at that point up to 3.0 eV higher has a mean Kane energy of 1 eV.", "Some polarisation reaches 1 per μm at 2.62 eV, and at 2.76 eV all of them do, a spread of 0.13 eV.", "Up to 9 eV, the mean ε₂, smoothed, has peaks of 6.0 at 5.4 eV and 5.3 at 7.1 eV.", "The mean index rises by 0.2093 from 656 to 486 nm, for an Abbe number of 7.3, which doesn't count, since the crystal absorbs at or near those wavelengths.", "Sunlight (AM1.5G) offers 13.6 mA/cm² above the band gap of 2.05 eV, of which a film 500 nm thick on a mirror, with no reflection at its front, absorbs 4.9. With only the radiative loss of a perfect absorber with that gap, a film's efficiency would be 7.7%. That counts only direct absorption. With so indirect a gap a real film also absorbs with a phonon's help, as silicon does, and could be far more efficient."]}, "run_times": {"this_property": ["HSE06 single point with band energies (16 atoms, 64 k-points, bands at 3 k-points): 2.9 min on 16 vCPUs (AMD EPYC).", "r²SCAN single point with independent-particle optics, 2 runs (16 atoms, 81 k-points): 20 s (1 k-point for the optics, 32 empty bands) and 5.7 min (60 empty bands) on 4 vCPUs (AMD EPYC).", "Together these used 71 vCPU-minutes."]}}